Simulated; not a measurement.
{"formula": "Na2CdCl4", "space_group": "Pbam", "property": "Seebeck coefficient against doping and temperature", "of": {"carriers": "holes"}, "method": {"name": "Boltzmann equation at a constant relaxation time, on r²SCAN's bands with spin–orbit coupling", "program": "The DFT code and BoltzTraP2 26.3.1", "known_error": "In our only tests with gaps over 1 eV in r²SCAN, on three oxides and TiCoSb, whose gaps reach 2.2 eV, it fell short of all 14 measured coefficients, typically by a third. Our checks add no k-points between the lines that a note describes, so a value can occasionally be off by several times what they show, above all where many bands cross near an edge, as in a supercell."}, "notes": ["Each mass is that of one parabolic band with as many holes and the same conductivity or Seebeck coefficient.", "The values without an axis are for grains of all orientations side by side.", "While one sign of carrier conducts, the coefficient depends on how the relaxation time changes with energy, and not on its length. The second set of values has scattering in proportion to the density of states, which in doped crystals missed measurements by more, nearly always falling short, and sometimes had the wrong sign.", "Doping only moves the Fermi level in the static crystal's bands, which is crude at 10²¹ per cm³. Phonon drag and polarons are left out, and whether the crystal can be so doped or so heated isn't calculated.", "The remaining notes are on the crystal's structure and ground state.", "The gap of a halide in r²SCAN is typically 25 to 35% too narrow, by our tests."], "caution": "Some of these results are doubtful; see the notes after them.", "values": {"net_doping_per_cm3": [1e+18, 1e+19, 1e+20, 1e+21], "seebeck_coefficient_microvolt_per_K": {"300 K": [750, 552, 356, 171], "600 K": [819, 620, 422, 225], "900 K": [853, 655, 456, 258]}, "seebeck_coefficient_with_scattering_by_density_of_states_microvolt_per_K": {"300 K": [675, 477, 283, 120], "600 K": [783, 584, 387, 198], "900 K": [832, 633, 435, 241]}, "seebeck_coefficient_by_axis_microvolt_per_K": {"a": {"300 K": [752, 554, 358, 178], "600 K": [840, 641, 443, 249], "900 K": [887, 689, 491, 295]}, "b": {"300 K": [740, 542, 346, 160], "600 K": [798, 600, 401, 202], "900 K": [825, 626, 428, 228]}, "c": {"300 K": [779, 581, 384, 196], "600 K": [846, 648, 450, 252], "900 K": [874, 675, 477, 278]}}, "conductivity_over_relaxation_time_1e18_per_ohm_m_s": {"300 K": [0.0084, 0.084, 0.83, 7.5], "600 K": [0.0061, 0.061, 0.61, 5.7], "900 K": [0.0049, 0.049, 0.49, 4.7]}, "conductivity_over_relaxation_time_by_axis_1e18_per_ohm_m_s": {"a": {"300 K": [0.0049, 0.049, 0.48, 4.4], "600 K": [0.0039, 0.039, 0.38, 3.7], "900 K": [0.0035, 0.035, 0.35, 3.5]}, "b": {"300 K": [0.015, 0.15, 1.5, 13], "600 K": [0.0099, 0.099, 0.98, 9.0], "900 K": [0.0071, 0.071, 0.7, 6.6]}, "c": {"300 K": [0.0049, 0.049, 0.49, 4.8], "600 K": [0.0045, 0.045, 0.45, 4.4], "900 K": [0.004, 0.04, 0.4, 3.9]}}, "fermi_level_below_the_valence_band_top_eV": {"300 K": [-0.16, -0.1, -0.04, 0.03], "600 K": [-0.38, -0.26, -0.14, -0.02], "900 K": [-0.62, -0.44, -0.26, -0.08]}, "conductivity_mass_in_electron_masses": {"300 K": [3.4, 3.4, 3.4, 3.8], "600 K": [4.6, 4.6, 4.7, 4.9], "900 K": [5.8, 5.8, 5.8, 6.1]}, "seebeck_mass_in_electron_masses": {"300 K": [7.3, 7.3, 7.3, 7.4], "600 K": [6.2, 6.2, 6.2, 5.9], "900 K": [5.4, 5.4, 5.4, 5.2]}, "highest_power_factor_over_relaxation_time_1e10_W_per_m_K2_s": {"300 K": 22, "600 K": 29, "900 K": 31}, "doping_at_that_power_factor_per_cm3": {"300 K": 1e+21, "600 K": 1e+21, "900 K": 1e+21}, "seebeck_coefficient_at_that_power_factor_microvolt_per_K": {"300 K": 171, "600 K": 225, "900 K": 258}, "gap_of_these_bands_eV": 4.38}, "structure": {"cell": {"a": 7.002, "b": 11.986, "c": 3.928}, "sites": [["Na", "4g", 0.0877, 0.3178, 0], ["Cd", "2b", 0, 0, 0.5], ["Cl", "4g", 0.2478, 0.0434, 0], ["Cl", "4h", 0.1254, 0.7964, 0.5]], "relaxed_in": "r²SCAN", "starting_structure": "a calculated one from the Materials Project"}, "ground_state": {"method": "r²SCAN", "program": "dft", "energy_above_hull_meV_per_atom": 5, "magnetic_order": "none"}, "notes_on_the_results": {"notes": ["The bands have a gap of 4.38 eV, against a gap of 4.39 eV without spin–orbit coupling.", "Within 0.3 eV of their top, the valence bands have maxima at a point near k = (0.32, 0, 0.02) (2 valleys), at the zone-boundary point k = (0.5, 0, 0) (one valley, 0.04 eV lower), at the zone-boundary point k = (0, 0, 0.5) (one valley, 0.04 eV lower), at a point near k = (0.08, 0.5, 0.24) (2 valleys, 0.09 eV lower) and further off at other points. Here k is in the reciprocal axes of the conventional cell. Valleys with a barrier of under 15 meV between them count as one. Where two bands cross, the interpolation can make the crossing look like a valley.", "The sums count the calculated bands' states within 1.2 eV of the band edges, with BoltzTraP2's limit on the Fermi function's argument (fd._FD_XMAX) set to 60. For the second set, our script finds the mean squared velocity at each energy in bins of 0.005 meV, on up to eight randomly shifted k-meshes.", "BoltzTraP2 interpolated the bands from 756 k-points that symmetry leaves distinct, and misses further points near the edges by about 1 meV. The crystal's lattice planes lie up to 12.0 Å apart, so each k-point near a band edge was put on a line of 16 across the zone, at right angles to those planes. As a check, the sums were repeated with lines of half as many, and with a Fourier series that is smoother from one line to the next, each time with other random shifts. That changes the given tables of Seebeck coefficients and conductivities by 4% or less, with a coefficient's size taken as at least 86 μV/K and at most 500.", "The highest power factor is sought among the dopings of 10¹⁷ to 10²¹ per cm³ that give the coefficient the carriers' own sign, and leave the Fermi level within 0.5 eV of the gap. At 300, 600 and 900 K it is still rising at one of those limits.", "The remaining notes are on the crystal's structure and ground state.", "Learned potentials relaxed some other structures of this formula and put them higher, and DFT didn't calculate them, so one may still be lower."]}, "run_times": {"this_property": ["r²SCAN+SOC single point with band energies, 3 runs (14 atoms, 30 k-points): from 18 s (bands at 32 k-points) to 44 s (bands at 126 k-points) on 16 vCPUs (AMD EPYC), summing to 80 s.", "r²SCAN+SOC single point with band energies, 3 runs (14 atoms, 30 k-points): from 69 s to 2.9 min (both of those: bands at 199 k-points) on 16 vCPUs (Intel Xeon), summing to 6.1 min.", "BoltzTraP2, band interpolation and Boltzmann transport, 3 runs (14 atoms, 17 bands): from 27 s (411 irreducible k-points) to 34 s (756 irreducible k-points) on 4 vCPUs (AMD EPYC), summing to 93 s.", "BoltzTraP2, band interpolation and search for valleys (14 atoms, 17 bands, 164 irreducible k-points): 4 s on 4 vCPUs (Intel Xeon).", "Together these used 2.1 vCPU-hours."]}}